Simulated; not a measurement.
{"formula": "ScCu4In", "space_group": "F-43m", "property": "Seebeck coefficient against doping and temperature", "of": {"carriers": "electrons"}, "method": {"name": "Boltzmann equation at a constant relaxation time, on r²SCAN's bands with spin–orbit coupling", "program": "The DFT code and BoltzTraP2 26.3.1", "known_error": "In our tests on six undoped semimetals at 300 K, it had the wrong sign in four, and missed the measured coefficients by 9 to 177 μV/K. In later tests with the DFT code on ScAs and WSi₂, whose bands overlap by over 1 eV, it had the right signs, and missed their small coefficients by up to 7 μV/K. Our only test on a doped crystal whose bands overlap by over 0.1 eV in r²SCAN was Cu₃SbSe₄, which is really a semiconductor, and there it missed measured coefficients by up to 340 μV/K."}, "notes": ["BoltzTraP2 interpolated the bands from 625 k-points that symmetry leaves distinct, and misses further points near the edges by about 1 meV.", "Each mass is that of one parabolic band with as many electrons and the same conductivity or Seebeck coefficient. Those are of the electrons alone, and count the undoped crystal's own among them.", "While one sign of carrier conducts, the coefficient depends on how the relaxation time changes with energy, and not on its length. The second set of values has scattering in proportion to the density of states, which in doped crystals missed measurements by more, nearly always falling short, and sometimes had the wrong sign. Among undoped semimetals it had the measured sign in CoSi, NbP, NbAs, TaAs and ScAs, but on r²SCAN's bands not in Fe₂VAl.", "Doping only moves the Fermi level in the static crystal's bands, which is crude at 10²¹ per cm³. Phonon drag and polarons are left out, and whether the crystal can be so doped or so heated isn't calculated."], "caution": "Some of these results are doubtful; see the notes after them.", "structure": {"cell": {"a": 7.014}, "sites": [["Sc", "4a", 0, 0, 0], ["Cu", "16e", 0.6252, 0.6252, 0.6252], ["In", "4c", 0.25, 0.25, 0.25]], "relaxed_in": "r²SCAN", "starting_structure": "a calculated one from the Materials Project"}, "values": {"net_doping_per_cm3": [1e+18, 1e+19, 1e+20, 1e+21], "seebeck_coefficient_microvolt_per_K": {"300 K": [19, 18, 7, -27], "600 K": [21, 20, 5, -50], "900 K": [20, 18, 5, -64]}, "seebeck_coefficient_with_scattering_by_density_of_states_microvolt_per_K": {"300 K": [-82, -82, -83, 33], "600 K": [-75, -74, -64, 49], "900 K": [-52, -51, -44, 35]}, "conductivity_over_relaxation_time_1e18_per_ohm_m_s": {"300 K": [38, 38, 37, 84], "600 K": [44, 44, 44, 82], "900 K": [54, 54, 54, 80]}, "undoped_seebeck_coefficient_microvolt_per_K": {"300 K": 19, "600 K": 21, "900 K": 20}, "undoped_seebeck_coefficient_with_scattering_by_density_of_states_microvolt_per_K": {"300 K": -82, "600 K": -75, "900 K": -52}, "undoped_conductivity_over_relaxation_time_1e18_per_ohm_m_s": {"300 K": 38, "600 K": 44, "900 K": 54}, "undoped_carriers_of_each_sign_per_cm3": {"300 K": 1.8e+20, "600 K": 2.3e+20, "900 K": 3.2e+20}, "fermi_level_above_the_conduction_band_bottom_eV": {"300 K": [0.28, 0.28, 0.3, 0.59], "600 K": [0.31, 0.31, 0.33, 0.57], "900 K": [0.34, 0.34, 0.36, 0.55]}, "conductivity_mass_in_electron_masses": {"300 K": [0.19, 0.19, 0.19, 0.34], "600 K": [0.2, 0.2, 0.21, 0.35], "900 K": [0.24, 0.24, 0.25, 0.37]}, "seebeck_mass_in_electron_masses": {"300 K": [0.38, 0.38, 0.39, 0.89], "600 K": [0.41, 0.41, 0.42, 0.86], "900 K": [0.5, 0.5, 0.52, 0.87]}, "highest_power_factor_over_relaxation_time_1e10_W_per_m_K2_s": {"300 K": 6.0, "600 K": 20, "900 K": 33}, "doping_at_that_power_factor_per_cm3": {"300 K": 1e+21, "600 K": 1e+21, "900 K": 1e+21}, "seebeck_coefficient_at_that_power_factor_microvolt_per_K": {"300 K": -27, "600 K": -50, "900 K": -64}, "overlap_of_these_bands_eV": 0.33}, "ground_state": {"method": "r²SCAN", "program": "dft", "energy_above_hull_meV_per_atom": 0, "magnetic_order": "none"}, "notes_on_the_results": {"notes": ["The undoped crystal's own electrons and holes change the coefficient by 10 μV/K or more up to 10²⁰ per cm³ at 300 K, up to 10²⁰ at 600 K and up to 10²⁰ at 900 K, and the second set's often at heavier doping and lower temperature too. Those values, of which some even have their sign reversed, hang on the overlap, and on giving electrons and holes the same relaxation time. r²SCAN can close a real gap. HSE06 gives these bands no gap.", "The bands have an overlap of 0.33 eV, against an overlap of 0.33 eV without spin–orbit coupling. A narrow gap or an overlap can change much with the method, and these results with it.", "Within 0.3 eV of their bottom, the conduction bands have minima at X (3 valleys). Valleys with a barrier of under 15 meV between them count as one.", "If the real crystal has a gap, even HSE06 may leave it too narrow or closed, since the structure was relaxed without one, which can move the bonds that set it.", "The undoped values hang on the overlap, and the coefficient above all on the assumption that electrons and holes have the same relaxation time. At 300, 600 and 900 K the two sets disagree even in its sign, so the bands alone don't settle it.", "The highest power factor is sought among the dopings of 10¹⁷ to 10²¹ per cm³ that give the coefficient the carriers' own sign, and leave the Fermi level within 0.5 eV of the overlap. At 300, 600 and 900 K it is still rising at one of those limits. At 300, 600 and 900 K its coefficient is under 100 μV/K in size, so the carriers' own conduction of heat would leave a poor thermoelectric."]}, "run_times": {"this_property": ["r²SCAN+SOC single point with band energies (6 atoms, 9×9×9 k-mesh, bands at 22 k-points): 32 s on 4 vCPUs (AMD EPYC).", "r²SCAN+SOC single point with band energies, 3 runs (6 atoms, 9×9×9 k-mesh): from 19 s (bands at 135 k-points) to 32 s (bands at 254 k-points) on 16 vCPUs (AMD EPYC), summing to 79 s.", "BoltzTraP2, band interpolation and Boltzmann transport (6 atoms, 14 bands, 625 irreducible k-points): 29 s on 4 vCPUs (Intel Xeon).", "BoltzTraP2, band interpolation and search for valleys (6 atoms, 14 bands, 625 irreducible k-points): 25 s on 4 vCPUs (Intel Xeon).", "Together these used 27 vCPU-minutes."]}}